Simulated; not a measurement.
{"formula": "Mg17Al12", "space_group": "I-43m", "property": "relaxed structure and formation energy", "method": {"name": "r²SCAN", "program": "dft", "known_error": "On alloys and other crystals with few anions or none in our tests, it missed measured formation enthalpies by 0.05 eV per atom and volumes by 1.5% on average. Its competing phases and elements may have used one too. Put on one zero, their energies agreed within 0.13 meV per atom in nine of ten, but about one magnetic run in fifty ended in another state."}, "notes": ["A learned potential took the relaxation's first steps, and DFT finished it. No distortion of lower symmetry was looked for, except any that an order of spins or orbitals brings, so the crystal may be unstable against one.", "The hull is built from a list of measured and predicted phases of these elements, in the same method. Most of those were relaxed by a learned potential and then loosely by DFT, which in a few left the potential's cell as it was.", "The states at the Fermi level are averaged over about 0.1 eV.", "A label such as Mg1 counts that element's sites, in the structure's order.", "The formation energy is relative to hcp Mg and fcc Al.", "Our list of phases has no other structure of this formula, so none was compared."], "structure": {"cell": {"a": 10.459}, "sites": [["Mg", "2a", 0, 0, 0], ["Mg", "8c", 0.1726, 0.1726, 0.1726], ["Mg", "24g", 0.1432, 0.1432, 0.4592], ["Al", "24g", 0.0907, 0.0907, 0.7237]], "relaxed_in": "r²SCAN", "before_relaxation": {"source": "a calculated one from the Materials Project", "space_group": "I-43m", "cell": {"a": 10.436}, "sites": [["Mg", "2a", 0, 0, 0], ["Mg", "8c", 0.173, 0.173, 0.173], ["Mg", "24g", 0.1432, 0.1432, 0.4593], ["Al", "24g", 0.0905, 0.0905, 0.7238]]}}, "values": {"formation_energy_eV_per_atom": -0.017, "energy_above_hull_meV_per_atom": 1, "cohesive_energy_eV_per_atom": 2.51, "band_gap_eV": 0.0, "states_at_fermi_level_per_eV_per_atom": 0.34, "unenhanced_sommerfeld_coefficient_mJ_per_K2_per_mol_of_atoms": 0.8, "density_g_per_cm3": 2.14, "volume_Å3_per_atom": 19.73, "magnetic_order": "none", "dimensions_of_bonding": 3, "is_polar": false, "nearest_neighbours_Å": {"Al–Al": 2.68, "Mg–Al": 2.87, "Mg–Mg": 3.03}, "neighbours": {"Mg1": "4 Mg at 3.13 Å and 12 Al at 3.19 Å", "Mg2": "7 Mg (3 at 3.03, 1 at 3.13 and 3 at 3.52 Å) and 6 Al at 3.08 Å", "Mg3": "5 Al (1 at 2.87, 2 at 2.95 and 2 at 3.15 Å) and 8 Mg (7 at 3.03 to 3.14 and 1 at 3.52 Å)", "Al": "3 Al (1 at 2.68 and 2 at 2.75 Å) and 8 Mg at 2.87 to 3.19 Å"}, "lowest_mixture_of_other_formulas": [{"formula": "Mg3Al2", "space_group": "P4_132", "share_of_atoms": 0.948, "formation_energy_eV_per_atom": -0.018, "structure_is_from": "OQMD"}, {"formula": "MgAl2", "space_group": "P6_3/mmc", "share_of_atoms": 0.052, "formation_energy_eV_per_atom": -0.012, "structure_is_from": "the Materials Project"}], "energy_above_that_mixture_meV_per_atom": 1}, "measured": ["Measured: formation enthalpy -110 kJ/mol (α-Mn type).", "Measured: formation enthalpy -0.039 eV/atom (α-Mn type)."], "notes_on_the_results": {"notes": ["The relaxed crystal is itself among the listed phases, one from the Materials Project, and the Materials Project or the COD lists a sample in its space group.", "No moments survive from a start with parallel spins."]}, "run_times": {"relaxation_and_ground_state": ["The learned potential PET-MAD, first guess at the structure, which DFT may not use (29 atoms): 13 s on 4 vCPUs (AMD EPYC).", "r²SCAN single point, 2 runs (29 atoms): 13 s (4×4×4 k-mesh, light settings) and 25 s (3×3×3 k-mesh, spin-polarised) on 4 vCPUs (AMD EPYC).", "r²SCAN single point, 2 runs (29 atoms): 12 s (6×6×6 k-mesh) and 16 s (4×4×4 k-mesh, spin-polarised, light settings) on 16 vCPUs.", "r²SCAN relaxation (29 atoms, 4×4×4 k-mesh, 4 steps): 13 s on 16 vCPUs (AMD EPYC).", "r²SCAN single point with band energies (29 atoms, 5×5×5 k-mesh, bands at 29 k-points): 16 s on 16 vCPUs (AMD EPYC).", "Together these used 19 vCPU-minutes."]}}